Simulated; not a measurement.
{"formula": "Sn7GeO16", "space_group": "Immm", "property": "point defect", "of": {"defect": "Ni on Sn's site", "site": ["Sn", "4j", 0.5, 0, 0.1233]}, "method": {"name": "r²SCAN supercell at one k-point, searched from several starting structures in PBEsol, corrected for its size, and set against HSE06's band edges", "program": "VASP 6.6.1, with our DFT code for the band edges and the permittivity, and pydefect 0.10.1 for the correction", "known_error": "Twenty-nine levels of Ti to Cu, nearly all in tetrahedral semiconductors, were 0.2 eV from measured ones on average, but both in gaps of over 3.5 eV were 0.8 too high; formation energies were 0.5 eV off for Schottky and Frenkel pairs, nearly all in halides, and a like calculation of neutral oxygen vacancies was 0.8 eV off."}, "notes": ["Only the nearest neighbours are listed, so longer bonds may be left out.", "The remaining notes are on the crystal's structure and ground state.", "The gap of an oxide of Zn, Cd, In or tetravalent Sn in r²SCAN is often half the real one."], "caution": "Some of these results are doubtful; see the notes after them.", "structure": {"cell": {"a": 6.671, "b": 6.682, "c": 12.634}, "sites": [["Sn", "2a", 0, 0, 0], ["Sn", "4i", 0, 0, 0.2544], ["Sn", "4j", 0.5, 0, 0.1233], ["Sn", "4j", 0.5, 0, 0.3765], ["Ge", "2c", 0.5, 0.5, 0], ["O", "4e", 0.3035, 0, 0], ["O", "4f", 0.2051, 0.5, 0], ["O", "8l", 0, 0.1872, 0.3849], ["O", "8l", 0, 0.1944, 0.1268], ["O", "8m", 0.3064, 0, 0.2491]], "relaxed_in": "r²SCAN", "starting_structure": "an ordered model of a disordered alloy, made by putting other elements into a structure from the Materials Project or the Crystallography Open Database and relaxing it with the learned potential PET-OMat"}, "values": {"stable_charges": null, "transition_levels": null, "formation_energy_with_fermi_level_at_valence_band_top_eV": null, "formation_energy_with_fermi_level_in_mid_gap_eV": null}, "ground_state": {"method": "r²SCAN", "program": "our DFT code", "energy_above_hull_meV_per_atom": 20, "magnetic_order": "none"}, "notes_on_the_results": {"notes": ["Charges from +2 to −4 were calculated, in a supercell of 120 atoms whose images lie 12.3 Å apart. There, at one mean-value k-point, away from Γ, VASP relaxed 32 defect structures with PBEsol, and then, with r²SCAN, the best at each charge that the defect held. A relaxation stops, often at its first step in the second functional, once it is predicted to gain under 4 meV more in the first or 8 meV in the second, and that gain is counted. One that runs out of steps may have up to 50 meV left. The size correction (after Kumagai and Oba) uses a static permittivity of 9.9 to 13.1 by axis. Of three sites it is on the one that is lowest at a charge of −2, by 0.17 and 0.19 eV in PBEsol. Its other charges were started only there, and on another site its levels may differ. Of the four sites that Sn has, only three were calculated.", "The band edges are HSE06's, by our DFT code, 2.8 eV apart. Aligned by the mean electrostatic potential, HSE06's valence-band top lies 0.90 eV below r²SCAN's, and its conduction-band bottom 0.17 eV above r²SCAN's, whose gap is 1.76 eV with the supercell's settings. These values leave out spin–orbit coupling, which hardly changes the ground state's gap. Unless it is said below, a deep level stays put while those edges move, so its depth changes by that edge's shift.", "The defect's levels aren't settled, since at a charge of +2 and −3 a run didn't finish or didn't settle.", "The study goes on without counting those runs of the defect, so none of the numbers below is settled. That leaves no calculated state at a charge of −3, though one there may be stable. It may lie far lower, so any formation energy below may be far too high, and any charge beyond those that were calculated is a guess. As the Fermi level rises through the gap, the defect's charge goes from 0 to −1, then −2. (0/−1) lies 1.74 eV above the valence-band top and 1.10 eV below the conduction-band bottom. (−1/−2) lies 2.56 eV above the valence-band top and 0.27 eV below the conduction-band bottom.", "At a charge of −2, with two unpaired electrons and 86% of the atoms' spin on one Ni, it has 6 O at 2.01 to 2.10 Å, where Sn had 6 O at 2.04 to 2.09 Å. At a charge of −1, with one unpaired electron and 77% of the atoms' spin on one Ni, it has 6 O at 1.90 to 2.10 Å, where Sn had 6 O at 2.04 to 2.09 Å. At a charge of 0, it has 6 O at 1.88 to 1.97 Å, where Sn had 6 O at 2.04 to 2.09 Å.", "Formation energy, not settled: 2.18 eV with the Fermi level in mid-gap (2.18 eV at the valence-band top and 0.81 eV at the conduction-band bottom), under the conditions of growth that favour the defect most, with chemical potentials, counted from the elements at 0 K, of −1.42 eV for Ni and −3.41 eV for Sn, in equilibrium with O₂ gas at 1000 K and 1 bar, solid SnO₂ from the Materials Project and solid Ni₂GeO₄ from the Materials Project. These energies put the crystal 20 meV per atom above its competing phases of other formulas, which is within the functional's error, so it is taken as level with them, which narrows the chemical potentials' range or fixes them.", "At a charge of −1 the defect can capture a hole from the valence-band top, which frees 1.74 eV. Its luminescence isn't settled, since its levels aren't, so these numbers are only for information. The atoms then move, by 1.6 amu^½ Å in mass-weighted distance, and give 0.68 eV to phonons, so the emission peaks at 1.06 eV. Of that relaxation, 0.25 eV is the correction for the cell's size, mostly for the ions' polarisation beyond it. The motion and its forces are only those within the cell. By the forces that set off that motion, the phonons' mean energy is 65 meV, and so the Huang–Rhys factor is 10. That makes the band 0.49 eV wide at half its height in the cold, and 0.54 eV at 300 K. The two states' parabolas cross 0.41 eV up, which is the classical barrier to capture without light. Any error in HSE06's gap passes into these energies.", "At a charge of +2 and −3 at least one starting structure didn't settle, or rearranged the whole cell, and is left out. Where Ni has a partly filled d or f shell, its levels are less sure, since r²SCAN misplaces such a shell. That near the conduction-band bottom, and at so high a charge, (−1/−2) may not lie in the gap at all, given the error of the correction for the cell's size."]}, "run_times": {"this_property": ["Our DFT code, r²SCAN single point (24 atoms, 32 k-points): 11 s on 4 vCPUs (AMD EPYC).", "Our DFT code, HSE06 single point (24 atoms, 32 k-points): 51 s on 16 vCPUs (AMD EPYC).", "Our DFT code, r²SCAN single point with band energies (24 atoms, 75 k-points, bands at 4 k-points): 14 s on 4 vCPUs (AMD EPYC).", "Our DFT code, r²SCAN DFPT Γ-point phonons, permittivity and Born charges with their ground state (24 atoms, 72 k-points, further k-points of its own for the field's response): 2.2 min on 16 vCPUs (AMD EPYC).", "pydefect, finite-size charge corrections, 32 runs: 2 to 4 s each on 4 vCPUs (AMD EPYC), summing to 82 s.", "Its runs, timed or not, include those on the perfect crystal, and any on an element, but not those behind its hull of competing phases."]}}